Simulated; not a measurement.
{"formula": "Sr6YSc(BO3)6", "space_group": "R-3", "property": "effective masses", "method": {"name": "r²SCAN without spin–orbit coupling or phonons, as the bare bands' conductivity masses, averaged over each edge's carriers at 300 K", "program": "The DFT code and BoltzTraP2 26.3.1"}, "notes": ["A carrier's mass is the harmonic mean over directions.", "The distance to the next band is the least at one k-point, among the states within 0.1 eV of the edge.", "A density-of-states mass gives the effective density of states at 300 K, and can lie under the conductivity mass where a band isn't parabolic.", "Coordinates of k are in the reciprocal axes of the conventional cell.", "The remaining notes are on the crystal's structure and ground state.", "The gap in r²SCAN is typically 20 to 30% too narrow, by our tests."], "caution": "Some of these results are doubtful; see the notes after them.", "structure": {"cell": {"a": 12.252, "c": 9.268}, "sites": [["Sr", "18f", 0.0427, 0.4696, 0.3093], ["Y", "3a", 0, 0, 0], ["Sc", "3b", 0, 0, 0.5], ["B", "18f", 0.0574, 0.1968, 0.2385], ["O", "18f", 0.0023, 0.2627, 0.19], ["O", "18f", 0.0381, 0.8739, 0.147], ["O", "18f", 0.0498, 0.164, 0.3829]], "relaxed_in": "r²SCAN", "starting_structure": "a measured one from the Crystallography Open Database"}, "values": {"electron_mass_mₑ": 5.3, "electron_masses_by_direction_mₑ": {"in the ab plane": 5.4, "along c": 5.0}, "electron_density_of_states_mass_mₑ": 4.3, "effective_density_of_conduction_states_at_300_K_per_cm3": 2.2e+20, "conduction_bottom_at": "Γ", "distance_to_the_next_conduction_band_eV": 0.0, "hole_mass_mₑ": 8.7, "hole_masses_by_direction_mₑ": {"in the ab plane": 11, "along c": 6.3}, "hole_density_of_states_mass_mₑ": 16, "effective_density_of_valence_states_at_300_K_per_cm3": 1.6e+21, "valence_top_at": "near k = (0.67, −0.56, 0.17)", "distance_to_the_next_valence_band_eV": 0.0}, "ground_state": {"method": "r²SCAN", "program": "dft", "energy_above_hull_meV_per_atom": 0, "magnetic_order": "none"}, "notes_on_the_results": {"on_the_method": {"known_error": "We have no test on bands as narrow as its electrons' and holes', whose masses depend strongly on the functional, and whose real carriers often hop as small polarons."}}, "run_times": {"this_property": ["r²SCAN single point with band energies, 5 runs (32 atoms, 3×3×3 k-mesh): from 5 s (bands at 12 k-points) to 60 s (bands at 320 k-points) on 16 vCPUs, summing to 3.0 min.", "r²SCAN single point with band energies (32 atoms, 3×3×3 k-mesh, bands at 1 k-point): 12 s on 4 vCPUs (AMD EPYC).", "BoltzTraP2, band interpolation and Boltzmann transport (32 atoms, 9 bands, 230 irreducible k-points): 5 s on 4 vCPUs (AMD EPYC).", "Together these used 50 vCPU-minutes."]}}